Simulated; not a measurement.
{"formula": "WS2", "space_group": "P6_3/mmc", "property": "a dopant's or impurity's charge states, levels and formation energy", "of": {"defect": "Pd on W's site"}, "series": ["Guests on W's site in WS2 (P6_3/mmc)", "Pd on W's site in different crystals"], "results": {"r²SCAN+rVV10": {"method": {"name": "r²SCAN+rVV10 supercell at one k-point, searched from several starting structures in PBEsol, corrected for its size, and set against HSE06's band edges, with the energies of the states that are stable or nearly so from a larger supercell of 114 atoms at four k-points", "program": "VASP 6.6.1 for the supercells and the alignment of the band edges, and our DFT code for the host's permittivities, gap in HSE06 and competing phases, with our own scripts for the search, the relaxations and the size correction", "known_error": "As it's run here, against 33 measured levels of 4d and 5d metals on a site (21 in Si or Ge), this method was 0.18 eV off on average, or 14% of the gap (35% at worst), and mostly too high, where guessing mid-gap is 26% off. Any that it didn't find in the gap (5) count as at its edge. That passed our mark. The tests of the method as it's run here weren't blind: the calculation, and our rules for which values count, were refined after results on those cases had been seen, though nothing was fitted to them. Formation energies were checked only for 8 interstitial 3d metals in Si, and were 0.43 eV (16%) from measured ones on average, and mostly too low.", "formation_energies": "They are VASP's, all shifted by under 0.01 eV, which is our DFT code's difference from it on single points at a charge of −1, each with its own elements. That is because VASP's PAW files here are lighter."}, "values": {"host_band_gap_in_HSE06_eV": 1.58, "stable_charges": [1, 0, -1, -2], "transition_levels": [{"charges": "+1/0", "above_valence_band_eV": 0.15, "below_conduction_band_eV": 1.43}, {"charges": "0/-1", "above_valence_band_eV": 0.69, "below_conduction_band_eV": 0.89}, {"charges": "-1/-2", "above_valence_band_eV": 1.26, "below_conduction_band_eV": 0.32}], "formation_energy_with_fermi_level_at_valence_band_top_eV": {"+2": 3.69, "+1": 3.07, "0": 3.23, "-1": 3.92, "-2": 5.18, "-3": 7.37}, "formation_energy_with_fermi_level_in_mid_gap_eV": 3.13, "growth_for_these_energies": {"favours_the_defect": "most", "chemical_potentials_from_elements_at_0_K_eV": {"Pd": -0.85, "W": -2.56}, "in_equilibrium_with": ["solid PdS₂ from the Materials Project"]}, "unpaired_electrons": {"+1": 1, "0": null, "-1": 1, "-2": 0}}, "bader_charges": {"method": "Bader's partition of r²SCAN+rVV10's density in our DFT code, on VASP's structures and spins, in units of e. They are usually much smaller than formal charges.", "by_the_cell's_charge": {"+1": {"guest": 0.34, "atom_that_it_replaces": 1.46, "nearest_neighbours": [{"element": "S", "count": 5, "mean_charge": -0.55, "in_the_perfect_crystal": -0.73}]}, "0": {"guest": 0.33, "atom_that_it_replaces": 1.46, "nearest_neighbours": [{"element": "W", "count": 1, "mean_charge": 1.54, "in_the_perfect_crystal": 1.46}, {"element": "S", "count": 5, "mean_charge": -0.58, "in_the_perfect_crystal": -0.73}]}, "−1": {"guest": 0.34, "atom_that_it_replaces": 1.46, "nearest_neighbours": [{"element": "W", "count": 2, "mean_charge": 1.52, "in_the_perfect_crystal": 1.46}, {"element": "S", "count": 4, "mean_charge": -0.6, "in_the_perfect_crystal": -0.73}]}, "−2": {"guest": 0.33, "atom_that_it_replaces": 1.46, "nearest_neighbours": [{"element": "W", "count": 2, "mean_charge": 1.49, "in_the_perfect_crystal": 1.46}, {"element": "S", "count": 4, "mean_charge": -0.63, "in_the_perfect_crystal": -0.73}]}}}, "second_code": {"method": "Our DFT code repeated the stable states in r²SCAN+rVV10 as single points on VASP's structures and spins, with its own PAW files and its own energies of the elements. It then searched each for a lower electronic state, with the spin free and the atoms held. The structures, the band edges, any change in a larger supercell and any hydrogen-like estimate are taken from the first calculation, so those aren't checked.", "levels_above_valence_band": {"(+1/0)": {"VASP_eV": 0.15, "dft_eV": 0.15, "difference_as_percent_of_the_gap": -0.4}, "(0/−1)": {"VASP_eV": 0.69, "dft_eV": 0.68, "difference_as_percent_of_the_gap": -0.8}, "(−1/−2)": {"VASP_eV": 1.26, "dft_eV": 1.25, "difference_as_percent_of_the_gap": -1.0}}, "formation_energy_from_the_elements_in_mid_gap": {"VASP_eV": 4.83, "dft_eV": 4.84, "difference_as_percent": 0.1}, "search_by_charge": {"+1": "It found no state more than 0.05 eV lower.", "0": "It found no state more than 0.05 eV lower.", "−1": "It found no state more than 0.05 eV lower.", "−2": "It found no state more than 0.05 eV lower."}}, "g0w0": {"method": "Our DFT code ran G₀W₀ from r²SCAN, without spin–orbit coupling, on the host's own cell, with a k-mesh of 5×5×2, and on the defect's closed shells, with the supercell's 54 sites and one k-point. A closed shell's quasiparticle gives the level with the atoms held, and our own code corrects that for the cell's size, taking its charge as a point. It also adds the change that treating the layers as dielectric slabs makes to r²SCAN+rVV10's level in that cell. VASP's energy of the relaxation that follows is added where an electron leaves, and subtracted where one arrives. A level that takes several electrons at once is the mean of its steps. These levels weren't converged in the cell's size or checked against measurements, and a d or f level can depend strongly on the functional from which G₀W₀ starts.", "host's_gap_eV": 1.58, "levels": {"(+1/0)": {"r²SCAN+rVV10's_level_as_percent_of_HSE06's_gap": 10, "doubt": "Our DFT code warned of this quasiparticle, or it mixes several of r²SCAN's orbitals.", "G₀W₀'s_level_above_its_valence_band_eV": 0.12, "as_percent_of_its_gap": 8, "steps": [{"from_charge": 0, "to_charge": 1, "G₀W₀'s_level_with_the_atoms_held_eV": 0.09, "r²SCAN+rVV10's_relaxation_energy_eV": 0.04, "change_in_a_larger_supercell_eV": -0.01}]}, "(0/−1)": {"r²SCAN+rVV10's_level_as_percent_of_HSE06's_gap": 44, "G₀W₀'s_level_above_its_valence_band_eV": 0.63, "as_percent_of_its_gap": 40, "steps": [{"from_charge": 0, "to_charge": -1, "G₀W₀'s_level_with_the_atoms_held_eV": 0.81, "r²SCAN+rVV10's_relaxation_energy_eV": 0.13, "change_in_a_larger_supercell_eV": -0.04}]}, "(−1/−2)": {"r²SCAN+rVV10's_level_as_percent_of_HSE06's_gap": 80, "doubt": "Our DFT code warned of this quasiparticle, or it mixes several of r²SCAN's orbitals.", "G₀W₀'s_level_above_its_valence_band_eV": 1.4, "as_percent_of_its_gap": 89, "steps": [{"from_charge": -2, "to_charge": -1, "G₀W₀'s_level_with_the_atoms_held_eV": 1.34, "r²SCAN+rVV10's_relaxation_energy_eV": 0.06}]}}}}, "HSE06": {"method": {"name": "HSE06 supercell at one k-point, with the atoms relaxed from where r²SCAN+rVV10 left them after a search in PBEsol, and corrected for its size, with r²SCAN+rVV10's changes of energy in a larger supercell of 114 atoms at four k-points", "program": "Our DFT code, after the semilocal runs in VASP 6.6.1, with our own scripts for the search, the relaxations and the size correction", "known_error": "As it's run here, against 33 measured levels of 4d and 5d metals on a site (21 in Si or Ge), this method was 0.12 eV off on average, or 10% of the gap (32% at worst), and mostly too high, where guessing mid-gap is 26% off. Any that it didn't find in the gap (6) count as at its edge. That passed our mark. The tests of the method as it's run here weren't blind: the calculation, and our rules for which values count, were refined after results on those cases had been seen, though nothing was fitted to them."}, "values": {"host_band_gap_eV": 1.59, "stable_charges": [1, 0, -1, -2], "transition_levels": [{"charges": "+1/0", "above_valence_band_eV": 0.06, "below_conduction_band_eV": 1.53}, {"charges": "0/-1", "above_valence_band_eV": 0.57, "below_conduction_band_eV": 1.02}, {"charges": "-1/-2", "above_valence_band_eV": 1.15, "below_conduction_band_eV": 0.44}]}}, "DD-RSH-CAM": {"method": {"name": "DD-RSH-CAM supercell at one k-point, with the atoms relaxed from where r²SCAN+rVV10 left them after a search in PBEsol, and corrected for its size, with r²SCAN+rVV10's changes of energy in a larger supercell of 114 atoms at four k-points", "program": "Our DFT code, after the semilocal runs in VASP 6.6.1, with our own scripts for the search, the relaxations and the size correction", "known_error": "As it's run here, against 31 measured levels of 4d and 5d metals on a site (21 in Si or Ge), this method was 0.17 eV off on average, or 13% of the gap (32% at worst), and mostly too high, where guessing mid-gap is 25% off. Any that it didn't find in the gap (6) count as at its edge. That passed our mark. It gave no value for 2 more. The tests of the method as it's run here weren't blind: the calculation, and our rules for which values count, were refined after results on those cases had been seen, though nothing was fitted to them."}, "values": {"host_band_gap_eV": 1.62, "stable_charges": [1, 0, -1, -2], "transition_levels": [{"charges": "+1/0", "above_valence_band_eV": 0.1, "below_conduction_band_eV": 1.52}, {"charges": "0/-1", "above_valence_band_eV": 0.6, "below_conduction_band_eV": 1.02}, {"charges": "-1/-2", "above_valence_band_eV": 1.2, "below_conduction_band_eV": 0.42}]}}}, "formation_energy_from_the_elements_in_mid_gap": {"about": "The guest comes from its element at 0 K, and any atom that it replaces returns to its own, so no compound limits their chemical potentials. The Fermi level is in the middle of HSE06's gap, and each method has its own lowest charge there. The elements have r²SCAN's structures and magnetic orders in each method, but for weak moments and moves worth under 0.05 eV, and any change that r²SCAN found in a larger supercell is added in each. Unless it's noted otherwise, the r²SCAN and rev-vdW-DF2 values are VASP's, shifted by our DFT code's difference from it on single points in r²SCAN. The HSE06 value comes from the same code and supercells as its levels, with no dispersion forces. The rev-vdW-DF2 value comes from single points in VASP on r²SCAN's structures and spins, at each charge within 0.5 eV of the lowest in r²SCAN. HSE06's and rev-vdW-DF2's formation energies haven't been checked against measurements. HSE06's value rests on elemental Pd and W, and a hybrid is poorly suited to a metal with partly filled d bands.", "r²SCAN+rVV10": {"program": "VASP, shifted towards our DFT code", "charge": -1, "energy_eV": 4.84}, "HSE06": {"program": "our DFT code", "charge": -1, "energy_eV": 4.83, "by_charge_with_fermi_level_at_valence_band_top_eV": {"+1": 5.0, "0": 5.06, "−1": 5.63, "−2": 6.78}}, "rev-vdW-DF2": {"program": "VASP, shifted towards our DFT code", "charge": -1, "energy_eV": 4.72}, "agreement": {"on_the_sign": "they agree", "spread_eV": 0.12, "spread_as_percent_of_the_mean_size": 3}}, "explaining_quantities": {"about": "These are for the first supercell, and the charges that came out stable, except those whose energy is only an estimate. Each functional relaxes from the last one's structure, and stops once it's predicted to gain under 8 meV more (16 in r²SCAN, after its first step), so distances may be a few hundredths of an Å off its own minimum, or still the last one's. One k-point can split bonds that should be equal, by as much as 6% for a soft centre in a narrow gap, and so a splitting of that size doesn't show a real distortion. A guest's move off its site may be false too. Orbitals are Kohn–Sham ones at the supercell's one k-point, which misses the band edges, and count from that functional's own valence-band top with no correction for the cell's charge, so they aren't transition levels. The nearest atoms needn't all be bonded.", "host_band_edges_on_r²SCAN+rVV10's_structure_with_the_mean_potentials_aligned": {"r²SCAN+rVV10": {"valence_band_top_eV": 0.0, "conduction_band_bottom_eV": 1.15}, "HSE06": {"valence_band_top_eV": -0.25, "conduction_band_bottom_eV": 1.33}}, "host_static_permittivity_in_r²SCAN_principal_values": [5.4, 13.3, 13.3], "r²SCAN+rVV10": {"moments_and_shares": "within VASP's atomic spheres", "nearest_atoms_of_the_replaced_atom_Å": {"S": [2.4, 2.4, 2.41, 2.41, 2.41, 2.41]}, "by_charge": {"+1": {"no_atom_moved_in_this_functional": true, "nearest_atoms_Å": {"S": [2.32, 2.33, 2.35, 2.37, 2.57], "W": [2.83, 2.87]}, "guest_off_its_site_Å": 0.48, "largest_move_of_a_host_atom_Å": 0.25, "the_cell's_moment_μB": 1, "moment_on_the_guest_μB": 0.05, "highest_filled_orbital": {"eV": -0.38, "percent_on_the_guest": 2}, "lowest_empty_orbital": {"eV": -0.12, "percent_on_the_guest": 8}}, "0": {"is_settled": false, "nearest_atoms_Å": {"S": [2.32, 2.33, 2.34, 2.36, 2.6], "W": [2.79, 2.85]}, "guest_off_its_site_Å": 0.53, "largest_move_of_a_host_atom_Å": 0.28, "the_cell's_moment_μB": 0, "highest_filled_orbital": {"eV": -0.06, "percent_on_the_guest": 7}, "lowest_empty_orbital": {"eV": 0.44, "percent_on_the_guest": 10}}, "-1": {"no_atom_moved_in_this_functional": true, "nearest_atoms_Å": {"S": [2.31, 2.31, 2.34, 2.34, 2.88], "W": [2.77, 2.77]}, "guest_off_its_site_Å": 0.56, "largest_move_of_a_host_atom_Å": 0.15, "the_cell's_moment_μB": 1, "moment_on_the_guest_μB": 0.06, "highest_filled_orbital": {"eV": 0.5, "percent_on_the_guest": 8}, "lowest_empty_orbital": {"eV": 0.84, "percent_on_the_guest": 8}}, "-2": {"no_atom_moved_in_this_functional": true, "nearest_atoms_Å": {"S": [2.3, 2.31, 2.33, 2.33], "W": [2.74, 2.76]}, "guest_off_its_site_Å": 0.59, "largest_move_of_a_host_atom_Å": 0.13, "the_cell's_moment_μB": 0, "highest_filled_orbital": {"eV": 0.95, "percent_on_the_guest": 8}, "lowest_empty_orbital": {"eV": 1.39, "percent_on_the_guest": 14}}}}, "HSE06": {"moments_and_shares": "Hirshfeld's and Voronoi's, in our DFT code", "nearest_atoms_of_the_replaced_atom_Å": {"S": [2.39, 2.39, 2.4, 2.4, 2.4, 2.4]}, "by_charge": {"+1": {"nearest_atoms_Å": {"S": [2.31, 2.32, 2.35, 2.36, 2.58], "W": [2.83, 2.87]}, "guest_off_its_site_Å": 0.48, "largest_move_of_a_host_atom_Å": 0.25, "the_cell's_moment_μB": 1, "moment_on_the_guest_μB": 0.06, "highest_filled_orbital": {"eV": -0.43, "percent_on_the_guest": 1}, "lowest_empty_orbital": {"eV": 0.17, "percent_on_the_guest": 6}}, "0": {"nearest_atoms_Å": {"S": [2.31, 2.32, 2.33, 2.35, 2.61], "W": [2.79, 2.86]}, "guest_off_its_site_Å": 0.53, "largest_move_of_a_host_atom_Å": 0.29, "the_cell's_moment_μB": 0, "highest_filled_orbital": {"eV": -0.16, "percent_on_the_guest": 5}, "lowest_empty_orbital": {"eV": 0.81, "percent_on_the_guest": 8}}, "-1": {"nearest_atoms_Å": {"S": [2.3, 2.3, 2.33, 2.33], "W": [2.77, 2.78]}, "guest_off_its_site_Å": 0.56, "largest_move_of_a_host_atom_Å": 0.16, "the_cell's_moment_μB": 1, "moment_on_the_guest_μB": 0.06, "highest_filled_orbital": {"eV": 0.45, "percent_on_the_guest": 6}, "lowest_empty_orbital": {"eV": 1.29, "percent_on_the_guest": 7}}, "-2": {"nearest_atoms_Å": {"S": [2.3, 2.3, 2.32, 2.32], "W": [2.74, 2.77]}, "guest_off_its_site_Å": 0.59, "largest_move_of_a_host_atom_Å": 0.13, "the_cell's_moment_μB": 0, "highest_filled_orbital": {"eV": 0.97, "percent_on_the_guest": 6}, "lowest_empty_orbital": {"eV": 1.87, "percent_on_the_guest": 8}}}}, "DD-RSH-CAM": {"moments_and_shares": "Hirshfeld's and Voronoi's, in our DFT code", "nearest_atoms_of_the_replaced_atom_Å": {"S": [2.39, 2.39, 2.4, 2.4, 2.4, 2.4]}, "by_charge": {"+1": {"nearest_atoms_Å": {"S": [2.31, 2.32, 2.35, 2.36, 2.59], "W": [2.83, 2.87]}, "guest_off_its_site_Å": 0.48, "largest_move_of_a_host_atom_Å": 0.25, "the_cell's_moment_μB": 1, "moment_on_the_guest_μB": 0.05, "highest_filled_orbital": {"eV": -0.42, "percent_on_the_guest": 1}, "lowest_empty_orbital": {"eV": 0.25, "percent_on_the_guest": 6}}, "0": {"nearest_atoms_Å": {"S": [2.31, 2.33, 2.33, 2.35, 2.61], "W": [2.79, 2.86]}, "guest_off_its_site_Å": 0.53, "largest_move_of_a_host_atom_Å": 0.29, "the_cell's_moment_μB": 0, "highest_filled_orbital": {"eV": -0.12, "percent_on_the_guest": 5}, "lowest_empty_orbital": {"eV": 0.85, "percent_on_the_guest": 7}}, "-1": {"nearest_atoms_Å": {"S": [2.3, 2.3, 2.33, 2.33], "W": [2.78, 2.78]}, "guest_off_its_site_Å": 0.56, "largest_move_of_a_host_atom_Å": 0.16, "the_cell's_moment_μB": 1, "moment_on_the_guest_μB": 0.06, "highest_filled_orbital": {"eV": 0.47, "percent_on_the_guest": 5}, "lowest_empty_orbital": {"eV": 1.33, "percent_on_the_guest": 6}}, "-2": {"nearest_atoms_Å": {"S": [2.3, 2.3, 2.32, 2.32], "W": [2.75, 2.77]}, "guest_off_its_site_Å": 0.59, "largest_move_of_a_host_atom_Å": 0.13, "the_cell's_moment_μB": 0, "highest_filled_orbital": {"eV": 0.96, "percent_on_the_guest": 5}, "lowest_empty_orbital": {"eV": 1.88, "percent_on_the_guest": 9}}}}}, "structure": {"host": {"relaxed_in": "r²SCAN+rVV10", "relaxed_by": "our DFT code", "cell": {"a": 3.17, "c": 12.494}, "sites": [["W", "2c", "1/3", "2/3", 0.25], ["S", "4f", "1/3", "2/3", 0.6249]], "starting_structure": "a measured one from the Crystallography Open Database"}, "defect_in_r²SCAN+rVV10": {"supercell_vectors_Å": [[9.511, 0.0, 0.0], [4.756, 8.237, 0.0], [0.0, 0.0, 12.494]], "the_16_nearest_atoms_from_the_guest_by_charge_Å": {"+1": [["S", -1.76, -0.49, -1.43], ["S", 1.68, -0.61, -1.49], ["S", -1.64, -0.39, 1.65], ["S", 1.57, -0.52, 1.7], ["S", -0.12, 2.24, -1.25], ["W", 1.57, -2.35, 0.14], ["W", -1.71, -2.3, 0.16], ["S", -0.13, 2.47, 1.88], ["W", 3.11, 0.4, 0.17], ["W", -3.31, 0.48, 0.18], ["S", -0.1, -3.23, -1.38], ["W", 1.43, 3.21, 0.25], ["S", -0.09, -3.19, 1.71], ["W", -1.71, 3.22, 0.27], ["S", 3.02, 2.27, -1.34], ["S", 3.05, 2.25, 1.75]], "0, not settled": [["S", -1.77, -0.42, -1.43], ["S", 1.68, -0.56, -1.52], ["S", -1.66, -0.32, 1.62], ["S", 1.57, -0.49, 1.69], ["S", -0.15, 2.27, -1.25], ["W", 1.56, -2.3, 0.13], ["W", -1.76, -2.24, 0.15], ["S", -0.16, 2.48, 1.85], ["W", 3.09, 0.44, 0.15], ["W", -3.35, 0.56, 0.17], ["S", -0.14, -3.17, -1.39], ["W", 1.37, 3.27, 0.24], ["S", -0.13, -3.13, 1.69], ["W", -1.78, 3.24, 0.24], ["S", 2.97, 2.31, -1.35], ["S", 3.0, 2.29, 1.72]], "-1": [["S", -1.69, -0.33, 1.54], ["S", -1.69, -0.33, -1.53], ["S", 1.69, -0.41, 1.57], ["S", 1.69, -0.41, -1.56], ["W", -1.69, -2.19, 0.0], ["W", 1.65, -2.22, 0.0], ["S", -0.05, 2.43, -1.55], ["S", -0.05, 2.43, 1.57], ["W", 3.23, 0.55, 0.0], ["W", -3.31, 0.6, 0.01], ["S", -0.03, -3.07, -1.54], ["S", -0.03, -3.07, 1.55], ["W", 1.52, 3.31, 0.01], ["W", -1.66, 3.32, 0.01], ["S", 3.12, 2.39, -1.54], ["S", 3.12, 2.39, 1.55]], "-2": [["S", -1.69, -0.31, 1.54], ["S", -1.69, -0.31, -1.54], ["S", 1.71, -0.34, 1.54], ["S", 1.71, -0.34, -1.54], ["W", -1.67, -2.17, 0.0], ["W", 1.69, -2.18, 0.0], ["S", -0.03, 2.45, -1.56], ["S", -0.03, 2.45, 1.57], ["W", 3.29, 0.61, 0.0], ["W", -3.29, 0.63, 0.0], ["S", 0.01, -3.03, -1.54], ["S", 0.01, -3.03, 1.55], ["W", 1.58, 3.32, 0.01], ["W", -1.61, 3.37, 0.0], ["S", 3.18, 2.44, -1.55], ["S", 3.18, 2.44, 1.56]]}}}, "notes": {"on all the methods": ["Charges from +2 to −4 were calculated, in a supercell of 54 atoms whose images lie 9.5 Å apart. There, at one mean-value k-point, away from Γ, VASP relaxed 96 defect structures with PBEsol, and then, with r²SCAN+rVV10, the best at each charge that the defect held. A relaxation stops, often at its first step in the second functional, once it is predicted to gain under 4 meV more in the first or 8 meV in the second (16 after its first step), and that gain is counted. One that runs out of steps may have up to 50 meV left. The size correction (after Kumagai and Oba) uses a static permittivity of 5.4 to 13.3 by axis. That correction takes the crystal as uniform, and served for the search's comparisons of sites, structures and spins in PBEsol and r²SCAN+rVV10, and for relaxation energies. For the formation energies and levels it was then replaced, in each functional and supercell, by a like correction for a Gaussian charge in a stack of dielectric slabs, one for each layer, with 0.8 Å of vacuum between them and the same overall permittivities. That includes a dipole across the nearest gap between layers, whose size was matched to the far atoms' potentials. None of the tests against measurements used the slabs. Of the structures in PBEsol, 52 began from random distortions, at charges of +1, 0, −1, −2 and −3. Where PBEsol left other forms near the best there, the lowest few were relaxed in r²SCAN+rVV10 too. Last, six in PBEsol began from the best structure of a nearby charge. That stage found no clearly lower state that is counted. Since the first supercell's size can decide between close structures, five more of them, at charges of 0, −1 and −2, were relaxed in r²SCAN+rVV10 in a larger one too. No clearly lower state came of that.", "Only the nearest neighbours are listed, so longer bonds may be left out.", "Every value leaves out spin–orbit coupling, which in r²SCAN+rVV10 narrows the host's gap by 0.05 eV (4%).", "The host was relaxed with its symmetry kept. On a coarser k-mesh that both codes took, VASP's gap with the supercell's PAW files differs from our DFT code's in HSE06 by +0.033 eV (+2.1%), and in DD-RSH-CAM by +0.042 eV (+2.6%). The conduction-band bottom is set by our DFT code's gap, so depths below it from VASP's cells would change by as much against VASP's own.", "DD-RSH-CAM's share of exact exchange comes from the electronic permittivity in r²SCAN, and wasn't made self-consistent. Fitted to the screening in the random-phase approximation on r²SCAN's bands, its inverse range is 1.40 Å⁻¹.", "The search can still miss a lower structure. In 91 settled defects of a random sample, twelve further random starting structures at each charge that they held lowered the least energy at some Fermi level by over 0.1 eV in 11, in r²SCAN's first supercell. The median of those falls was 0.4 eV (17% of the gap), and the largest 1.9 eV. Counting unstable charges too, 27 of 424 states fell by over 0.1 eV. This record's values include no such further random structures.", "To scale any error here, 0.1 eV is 6.3% of this crystal's gap in HSE06. The tests and other runs of ours that the methods' notes cite mostly used earlier builds of the programs."], "on r²SCAN+rVV10": ["Aligned by the mean electrostatic potential, HSE06's valence-band top lies 0.25 eV below r²SCAN+rVV10's, and its conduction-band bottom 0.19 eV above r²SCAN+rVV10's, whose gap is 1.15 eV with the supercell's settings. Unless it is said below, a deep level stays put while those edges move, so its depth changes by that edge's shift.", "With r²SCAN+rVV10, VASP also relaxed the states that are stable or nearly so in a larger supercell, of 114 atoms whose images lie 13.8 Å apart, and corrected them likewise. That changed their energies by +0.19 eV at +1, +0.18 eV at 0, +0.14 eV at −1, +0.05 eV at −1 with the hole trapped and +0.14 eV at −2. In that cell they and the perfect crystal were last relaxed with four k-points in place of one, which by itself changed their energies by up to 0.02 eV, except that a state with a trapped or a widely spread carrier kept one, and takes that change from a state without it. The results include those changes, while the structures and the relaxation that follows a capture are the first cell's. Any other charge takes the change of the nearest one that was repeated without a trapped carrier. Counting from the valence-band top, the first cell alone gave (+1/0) at 0.16 eV; (0/−1) at 0.73 eV; (−1/−2) at 1.26 eV. A still larger cell might move the formation energy by up to as much again, either way.", "Where one more hole or electron leaves the structure and the other spins much as they were, the number of such carriers that are taken to move with their band edge grows by at most one, and beyond the stable charges it doesn't fall. ", "At a charge of −2, it has 4 S at 2.30 to 2.33 Å and 2 W at 2.74 to 2.76 Å, where W had 6 S at 2.41 Å (of which 2 S are now 2.91 Å away), and lies 0.6 Å off the site. At a charge of −1, with one unpaired electron and 54% of the atoms' spin on two W, it has 4 S at 2.31 to 2.34 Å and 2 W at 2.77 Å, where W had 6 S at 2.41 Å (of which 2 S are now 2.89 Å away), and lies 0.6 Å off the site. At a charge of 0, it has 5 S at 2.32 to 2.60 Å and 1 W at 2.79 Å, where W had 6 S at 2.41 Å (of which 1 S is now 3.10 Å away), and lies 0.5 Å off the site. At a charge of +1, with one unpaired electron and 61% of the atoms' spin on two W, it has 5 S at 2.32 to 2.57 Å, where W had 6 S at 2.41 Å (of which 1 S is now 3.10 Å away), and lies 0.5 Å off the site.", "At a charge of 0 the defect can capture an electron from the conduction-band bottom, which frees 0.89 eV. The atoms then move, by 3.6 amu^½ Å in mass-weighted distance, and give 0.13 eV to phonons. By the forces that set off that motion, the phonons' mean energy is 21 meV. Any error in HSE06's gap passes into these energies. This isn't the light of a transition within Pd's own d or f shells, which wasn't calculated. In our tests of an earlier version of this method in GaN, emission peaks were 0.15 to 0.9 eV too low, or 4 to 26% of its gap. In r²SCAN+rVV10 a larger supercell with four k-points makes the relaxation energy 54% lower. If the defect's level is nearly degenerate, those four can hide a real Jahn–Teller distortion, and that cell's value may itself be too low. Neither cell's value is known to be right. This capture's own is the first cell's, so it and the distance, Huang–Rhys factor, barrier and emission that go with it can't be trusted. The zero-phonon line doesn't depend on it.", "Each layer's mean position in its plane was held, since in a supercell one defect can make whole layers slide, as it couldn't in a large crystal. Where Pd has a partly filled d or f shell, its levels are less sure, since r²SCAN misplaces such a shell. The spin isn't settled, since in the first supercell, with two unpaired electrons the charge of 0 lies only about 0.09 eV higher than with none.", "With the Fermi level at the valence-band top, the formation energy is 9.93 eV at a charge of −4. By these runs that charge is never stable, and in a larger cell the defect may not keep it.", "At a charge of +2 and −3, where it isn't stable, the last carriers may be the band's own, which only so small a cell holds near the defect. The level (+1/0) lies inside r²SCAN's own valence band, and would leave the gap if it moved with that edge to HSE06's.", "The chemical potentials rest on energies at 0 K in r²SCAN+rVV10, by our DFT code, of the elements, the host and any competing phases, each relaxed within its symmetry and searched for lower magnetic states in small cells. Those phases were picked from lists of known and predicted crystals by earlier calculations and learned potentials' estimates, so one may have been missed. Unmeasured cells that seem to be only the host with a little of the guest weren't counted.", "The formation energy depends only on the difference between the two chemical potentials, and other pairs may give the same."], "on HSE06": ["Our DFT code then relaxed the perfect cell and eleven of the defect's structures in HSE06, on the same lattice but without dispersion forces. The perfect cell's atoms moved by up to 0.01 Å, which gained 0.04 eV, and the defect's structures were given the same moves beforehand. The valence-band top and the gap of 1.59 eV are HSE06's by our DFT code for the crystal's own cell, whose atoms were relaxed likewise, but on a k-mesh and with its symmetry kept. That widened the gap by 0.01 eV.", "At each structure's end our DFT code searched for a lower electronic state, with the net spin free. The atoms were held in that search, so it can miss a state that is lower only once they have moved. At a charge of +2 it found a state 0.05 eV lower, with a net moment of 0.0 μB, which isn't counted, since a carrier is in a band or a wide orbital there, which gains too much by exchange with itself in so small a cell. At a charge of −4 the state that counts is that search's, with opposed moments and no net spin, and lies 0.21 eV below the state with no net spin from which the search began, which is part of its gain on relaxing.", "With r²SCAN+rVV10, VASP also relaxed the states that are stable or nearly so in a larger supercell, of 114 atoms whose images lie 13.8 Å apart, and corrected them likewise. That changed their energies by +0.19 eV at +1, +0.18 eV at 0, +0.14 eV at −1 and +0.14 eV at −2. In that cell they and the perfect crystal were last relaxed with four k-points in place of one, which by itself changed their energies by up to 0.02 eV, except that a state with a trapped or a widely spread carrier kept one, and takes that change from a state without it. HSE06 wasn't run in that cell, and its energies at those charges are given the same changes. Any other charge takes the change of the nearest one that was repeated without a trapped carrier. Where its own hole is spread and not trapped, that state takes the change of the one without it.", "Counting from the valence-band top, the study from r²SCAN+rVV10's energies, in HSE06's gap of 1.58 eV on r²SCAN's structure, has (+1/0) at 0.15 eV; (0/−1) at 0.69 eV; (−1/−2) at 1.26 eV.", "At a charge of −2, it has 4 S at 2.31 Å and 2 W at 2.75 Å, where W had 6 S at 2.40 Å (of which 2 S are now 2.91 Å away), and lies 0.6 Å off the site. At a charge of −1, with one unpaired electron and 52% of the atoms' spin on two W, it has 4 S at 2.30 to 2.33 Å and 2 W at 2.78 Å, where W had 6 S at 2.40 Å (of which 2 S are now 2.89 Å away), and lies 0.6 Å off the site. At a charge of 0, it has 5 S at 2.31 to 2.61 Å and 1 W at 2.79 Å, where W had 6 S at 2.40 Å (of which 1 S is now 3.09 Å away), and lies 0.5 Å off the site. At a charge of +1, with one unpaired electron and 58% of the atoms' spin on two W, it has 5 S at 2.31 to 2.58 Å, where W had 6 S at 2.40 Å (of which 1 S is now 3.10 Å away), and lies 0.5 Å off the site.", "The defect's own relaxation in HSE06 gained 0.01 eV at +2, 0.01 eV at +1, 0.01 eV at 0, 0.01 eV at −1, 0.01 eV at −2, 0.01 eV at −3 and 0.23 eV at −4.", "The atoms then move, by 3.4 amu^½ Å in mass-weighted distance, and give 0.15 eV to phonons. By the forces that set off that motion, the phonons' mean energy is 23 meV. Any error in HSE06's gap passes into these energies. This isn't the light of a transition within Pd's own d or f shells, which wasn't calculated. This hybrid's light, as it's calculated here, wasn't checked against measurement. In r²SCAN+rVV10 a larger supercell with four k-points makes the relaxation energy 54% lower. If the defect's level is nearly degenerate, those four can hide a real Jahn–Teller distortion, and that cell's value may itself be too low. Neither cell's value is known to be right. This capture's own is the first cell's, so it and the distance, Huang–Rhys factor, barrier and emission that go with it can't be trusted. The zero-phonon line doesn't depend on it.", "Each layer's mean position in its plane was held, since in a supercell one defect can make whole layers slide, as it couldn't in a large crystal. Where Pd has a partly filled d or f shell, its levels are less sure, since its starting structures and spins come from semilocal functionals, and a hybrid too can misplace such a shell.", "The level (+1/0) lies so near the valence-band top that the charge +1 may not be stable."], "on DD-RSH-CAM": ["Our DFT code then relaxed the perfect cell and eleven of the defect's structures in DD-RSH-CAM, on the same lattice but without dispersion forces. The perfect cell's atoms moved by up to 0.01 Å, which gained 0.03 eV, and the defect's structures were given the same moves beforehand. The valence-band top and the gap of 1.62 eV are DD-RSH-CAM's by our DFT code for the crystal's own cell, whose atoms were relaxed likewise, but on a k-mesh and with its symmetry kept. That widened the gap by 0.01 eV. DD-RSH-CAM's share of exact exchange falls from 100% at short range to 9% at long range, which is the inverse of the crystal's electronic permittivity, and is half way between at 0.3 Å. Where a band edge is made of d levels whose shell isn't full, DD-RSH-CAM's gap can be far too wide: by 1 to 3 eV in the monoxides from MnO to NiO (Liu et al., 2020, J. Phys.: Condens. Matter 32, 015502). In our tests it is 0.7 eV too wide in TiO₂, whose shell is empty, and in LiCoO₂, whose cobalt has no moment, it is 6.5 eV where HSE06 gives 4.2.", "At each structure's end our DFT code searched for a lower electronic state, with the net spin free. The atoms were held in that search, so it can miss a state that is lower only once they have moved. At a charge of +2 it found a state 0.03 eV lower, with a net moment of 0.0 μB, which isn't counted, since a carrier is in a band or a wide orbital there, which gains too much by exchange with itself in so small a cell. At a charge of −4 the state that counts is that search's, with opposed moments and no net spin, and lies 0.14 eV below the state with no net spin from which the search began, which is part of its gain on relaxing.", "With r²SCAN+rVV10, VASP also relaxed the states that are stable or nearly so in a larger supercell, of 114 atoms whose images lie 13.8 Å apart, and corrected them likewise. That changed their energies by +0.19 eV at +1, +0.18 eV at 0, +0.14 eV at −1 and +0.14 eV at −2. In that cell they and the perfect crystal were last relaxed with four k-points in place of one, which by itself changed their energies by up to 0.02 eV, except that a state with a trapped or a widely spread carrier kept one, and takes that change from a state without it. DD-RSH-CAM wasn't run in that cell, and its energies at those charges are given the same changes. Any other charge takes the change of the nearest one that was repeated without a trapped carrier. Where its own hole is spread and not trapped, that state takes the change of the one without it.", "Counting from the valence-band top, the study from r²SCAN+rVV10's energies, in HSE06's gap of 1.6 eV, has (+1/0) at 0.15 eV; (0/−1) at 0.69 eV; (−1/−2) at 1.26 eV. That puts (+1/0) 1.43 eV, (0/−1) 0.89 eV and (−1/−2) 0.32 eV below HSE06's conduction-band bottom.", "At a charge of −2, it has 4 S at 2.31 Å and 2 W at 2.76 Å, where W had 6 S at 2.40 Å (of which 2 S are now 2.91 Å away), and lies 0.6 Å off the site. At a charge of −1, with one unpaired electron and 51% of the atoms' spin on two W, it has 4 S at 2.30 to 2.33 Å and 2 W at 2.78 Å, where W had 6 S at 2.40 Å (of which 2 S are now 2.90 Å away), and lies 0.6 Å off the site. At a charge of 0, it has 5 S at 2.31 to 2.61 Å and 1 W at 2.79 Å, where W had 6 S at 2.40 Å (of which 1 S is now 3.09 Å away), and lies 0.5 Å off the site. At a charge of +1, with one unpaired electron and 57% of the atoms' spin on two W, it has 5 S at 2.31 to 2.59 Å, where W had 6 S at 2.40 Å (of which 1 S is now 3.10 Å away), and lies 0.5 Å off the site.", "The defect's own relaxation in DD-RSH-CAM gained 0.01 eV at +2, 0.02 eV at +1, 0.02 eV at 0, 0.01 eV at −1, 0.01 eV at −2, 0.01 eV at −3 and 0.15 eV at −4.", "The atoms then move, by 3.3 amu^½ Å in mass-weighted distance, and give 0.15 eV to phonons. By the forces that set off that motion, the phonons' mean energy is 22 meV. Any error in DD-RSH-CAM's gap passes into these energies. This isn't the light of a transition within Pd's own d or f shells, which wasn't calculated. This hybrid's light, as it's calculated here, wasn't checked against measurement. In r²SCAN+rVV10 a larger supercell with four k-points makes the relaxation energy 54% lower. If the defect's level is nearly degenerate, those four can hide a real Jahn–Teller distortion, and that cell's value may itself be too low. Neither cell's value is known to be right. This capture's own is the first cell's, so it and the distance, Huang–Rhys factor, barrier and emission that go with it can't be trusted. The zero-phonon line doesn't depend on it.", "Each layer's mean position in its plane was held, since in a supercell one defect can make whole layers slide, as it couldn't in a large crystal. Where Pd has a partly filled d or f shell, its levels are less sure, since its starting structures and spins come from semilocal functionals, and a hybrid too can misplace such a shell.", "The level (+1/0) lies so near the valence-band top that the charge +1 may not be stable."]}, "run_times": ["HSE06 single point, with a search for lower states, in our DFT code, 2 runs (54 atoms): 12 to 13 s each on one H200.", "HSE06 relaxation, with a search for lower states, in our DFT code, 12 runs (54 atoms): 12 to 52 s each on one H200.", "HSE06 band edges of the host in our DFT code, 2 runs (6 atoms): 8 to 13 s each on 16 vCPUs (Intel Xeon).", "HSE06 relaxation of the host's own cell in our DFT code (6 atoms): 15 s on 8 vCPUs (AMD EPYC).", "DD-RSH-CAM single point, with a search for lower states, in our DFT code, 2 runs (54 atoms): 31 to 34 s each on one H200.", "DD-RSH-CAM relaxation, with a search for lower states, in our DFT code, 12 runs (54 atoms): 12 to 49 s each on one H200.", "DD-RSH-CAM band edges of the host in our DFT code, 2 runs (6 atoms): 8 to 11 s each on 16 vCPUs (Intel Xeon).", "DD-RSH-CAM relaxation of the host's own cell in our DFT code (6 atoms): 13 s on 8 vCPUs (AMD EPYC).", "HSE06 single point of a reference in our DFT code, 2 runs (1 atoms): 12 to 29 s each on 8 vCPUs (AMD EPYC, Intel Xeon).", "r²SCAN+rVV10 single point, with a search for lower states, in our DFT code, 5 runs (54 atoms): 47 to 134 s each on 8 vCPUs (AMD EPYC, Intel Xeon).", "r²SCAN+rVV10 single point of a reference in our DFT code, 2 runs (1 atoms): 4 to 9 s each on 8 vCPUs (Intel Xeon).", "G₀W₀ of the host in our DFT code (6 atoms): 12 s on 16 vCPUs (Intel Xeon).", "G₀W₀ of a doped supercell in our DFT code, 2 runs (54 atoms): 40 to 44 s each on 16 vCPUs (AMD EPYC)."]}